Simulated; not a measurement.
{"formula": "CrN", "space_group": "Fm-3m", "property": "Bader charges", "method": {"name": "r²SCAN, with Bader's analysis of the density", "program": "our DFT code", "known_error": "In our tests on over 100 crystals, our DFT code's and VASP's mean charges of an element differed by 0.01 e in the median, and by about 0.3 e at most, in perchlorates, where our DFT code's match a calculation with all the electrons."}, "notes": ["A Bader charge is not an oxidation state: in a salt it's usually smaller, and in an alloy it also counts how the atoms share the space.", "Our own script averages the atoms' charges, and gives any maximum of the density on a bond between two like atoms of a non-metal or metalloid to those atoms.", "The remaining notes are on the crystal's structure and ground state.", "r²SCAN can choose the wrong magnetic order, or give one to a crystal that really has none."], "caution": "The crystal's structure or ground state is in some doubt; see the notes after the results.", "structure": {"cell": {"a": 4.142}, "sites": [["Cr", "4a", 0, 0, 0], ["N", "4b", 0.5, 0.5, 0.5]], "relaxed_in": "r²SCAN", "starting_structure": "a measured one from the Crystallography Open Database"}, "values": {"mean_charges_e": {"Cr": 1.61, "N": -1.61}, "mean_basin_volumes_Å3": {"Cr": 7.6, "N": 10.2}}, "ground_state": {"method": "r²SCAN", "program": "our DFT code", "energy_above_hull_meV_per_atom": 0, "magnetic_order": "antiferromagnetic"}, "notes_on_the_results": {"notes": ["The remaining notes are on the crystal's structure and ground state.", "In its magnetic order, a distortion strains the crystal by up to 1.7% and shifts atoms by up to 0.08 Å, which is averaged out in the structure that is given.", "Calculated moments can open a gap as narrow as this crystal's in one that is really a metal, as r²SCAN's do in TaSe₂, though a real gap may also be wider."]}, "run_times": {"this_property": ["Our DFT code, r²SCAN single point with Bader charges (8 atoms, 864 k-points, spin-polarised): 34 s on 4 vCPUs (AMD EPYC)."]}}